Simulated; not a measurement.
{"formula": "SiC", "space_group": "F-43m", "property": "electronic permittivity and Born charges", "method": {"name": "HSE06 perturbation theory, with the ions held, on the structure from r²SCAN", "program": "dft", "known_error": "In our tests of HSE06 on 19 crystals without moments, the electronic permittivity was typically 2% from the measured one, and at worst 35% too low."}, "notes": ["The indices and the reflectance, at normal incidence, hold well below the gap and above the vibrations, and the polarisability is by Clausius and Mossotti's relation.", "The structure's stability wasn't tested in HSE06.", "The remaining notes are on the crystal's structure and ground state.", "The gap in r²SCAN is typically 20 to 30% too narrow, by our tests."], "caution": "The crystal's structure or ground state is in some doubt; see the notes after the results.", "structure": {"cell": {"a": 4.356}, "sites": [["Si", "4a", 0, 0, 0], ["C", "4c", 0.25, 0.25, 0.25]], "relaxed_in": "r²SCAN", "starting_structure": "a measured one from the Crystallography Open Database"}, "values": {"electronic_permittivity": 6.39, "refractive_index": 2.53, "principal_refractive_indices": [2.527, 2.527, 2.527], "birefringence": 0.0, "reflectance_below_the_gap": 0.187, "electronic_polarisability_Å3_per_formula_unit": 3.17, "electronic_permittivity_tensor": [[6.39, 0, 0], [0, 6.39, 0], [0, 0, 6.39]], "born_charges_e": [{"site": "Si", "mean": 2.73}, {"site": "C", "mean": -2.73}]}, "measured": ["The measured electronic permittivity is 6.52 (quoted by Leveillee et al., arXiv:2301.02323, 2023).", "The measured refractive index is about 2.554, in the long-wavelength limit, extrapolated from 467–691 nm, at 300 K (quoted by the Ioffe Institute's archive of semiconductors).", "An index that is measured with visible or near-infrared light lies above its long-wavelength limit, and the more so the nearer the light is to the gap.", "Measured: electronic permittivity 6.38 (3C, infrared transmission).", "Measured: electronic permittivity 6.52 (3C, index squared extrapolated to zero photon energy, refractive index extrapolation).", "Measured: electronic permittivity 6.48 (zincblende).", "Measured: refractive index 2.63 (β, at 589 nm).", "Measured: refractive index 2.66 (beta, at 568 nm).", "Measured: refractive index 2.6 (zincblende).", "Measured on SiC (phase not stated): size of the birefringence 0.043 (single crystal, at 589 nm).", "Measured on SiC (phase not stated): size of the birefringence 0.043 (visible)."], "ground_state": {"method": "r²SCAN", "program": "dft", "energy_above_hull_meV_per_atom": 0, "magnetic_order": "none"}, "notes_on_the_results": {"notes": ["The remaining notes are on the crystal's structure and ground state.", "One structure of this formula that might lie lower, SiC (space group R3m, with 98 atoms in its primitive cell), went uncalculated, so the energy above the hull may be too low."]}, "run_times": {"this_property": ["HSE06 single point (2 atoms, 5×5×5 k-mesh): 6 s on 16 vCPUs (Intel Xeon).", "HSE06 DFPT permittivity and Born charges with their ground state (2 atoms, 5×5×5 k-mesh, 6×6×6 k-mesh for the field's response in a reduced basis, 4×4×4 k-mesh for the exact exchange in that response): 7 s on 16 vCPUs (Intel Xeon).", "Together these used 3.5 vCPU-minutes."]}}